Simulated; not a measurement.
{"formula": "Tl2AmP4O12", "space_group": "I-4", "property": "band gap", "method": {"name": "HSE06, without phonons or spin–orbit coupling", "program": "our DFT code", "known_error": "We have no test on such magnets, and in our tests on four magnetic dioxides of actinides HSE06 missed the measured gap by 0.3 eV on average."}, "notes": ["The least direct gap is taken within one spin.", "With americium this gap may depend on the code: in our one test, of its diiodide, VASP's was 0.4 eV narrower than our DFT code's.", "Spin–orbit coupling, which is left out, may narrow this gap.", "In our tests on 202 insulators with thallium, it took 0.15 eV off the gap in the median, and up to 1.0.", "HSE06 with spin–orbit coupling isn't set up here for magnets.", "Coordinates of k are in the reciprocal axes of the conventional cell.", "The remaining notes are on the crystal's structure and ground state.", "Nearly all the compounds of Am from which the hull is built are copies of like elements' compounds, so a missing competing phase is likelier than usual.", "A partly filled 5f shell has several states in r²SCAN, and a calculation can end in one that is up to 0.1 eV per atom above the lowest, with another gap and another ranking of the magnetic orders. In our tests against measurement, r²SCAN bound trivalent americium too weakly, by about 0.8 eV for each Am atom, and tetravalent by 0.4. So it can make americium divalent where it really isn't.", "The ground state's moments on americium are the spins alone, without the orbital moments that spin–orbit coupling brings. In trivalent americium, the usual kind, the orbital moment cancels the spin, so americium may really have no moment.", "r²SCAN puts the filled 5f levels of americium too high and the empty ones too low, so the real gap may be much wider than r²SCAN's, as it was by 1.5 to 2 eV in our tests of three dioxides.", "r²SCAN can choose the wrong magnetic order, or give one to a crystal that really has none."], "structure": {"cell": {"a": 7.583, "c": 10.284}, "sites": [["Tl", "4e", 0, 0, 0.1674], ["Am", "2c", 0, 0.5, 0.25], ["P", "8g", 0.1543, 0.2158, 0.5315], ["O", "8g", 0.0525, 0.8098, 0.5658], ["O", "8g", 0.12, 0.6804, 0.0447], ["O", "8g", 0.1881, 0.7512, 0.3428]], "relaxed_in": "r²SCAN", "starting_structure": "a guess, made by putting other elements into another crystal's structure, with its cell estimated from like compounds, by learned potentials and a fit to DFT's volumes"}, "values": {"band_gap_eV": 1.29, "gap_type": "indirect", "valence_top_at": "Γ", "conduction_bottom_at": "zone-boundary point k = (0, 0, 1)", "least_direct_gap_eV": 1.36, "least_direct_gap_at": "zone-boundary point k = (0, 0, 1)", "band_gap_with_spin_orbit_eV": null}, "ground_state": {"method": "r²SCAN", "program": "our DFT code", "energy_above_hull_meV_per_atom": 41, "band_gap_eV": 0.22, "band_gap_with_spin_orbit_eV": 0.0, "magnetic_order": "ferromagnetic"}, "notes_on_the_results": {"notes": ["Both edges belong to the majority spin.", "The remaining notes are on the crystal's structure and ground state.", "The spins lie 7.4 Å or more apart and hardly couple, so they would be paramagnetic at all but the lowest temperatures."]}, "run_times": {"this_property": ["Our DFT code, HSE06 single point with band energies (19 atoms, 3×3×3 k-mesh, bands at 4 k-points, spin-polarised): 3.0 min on 16 vCPUs (Intel Xeon).", "Our DFT code, PBEsol+U single point (19 atoms, 2×2×2 k-mesh, spin-polarised): 14 s on 4 vCPUs (Intel Xeon).", "Our DFT code, HSE06 single point (19 atoms, 3×3×3 k-mesh, spin-polarised): 1.8 min on 16 vCPUs (Intel Xeon).", "Together these used 77 vCPU-minutes."]}}